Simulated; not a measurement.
{"formula": "LiRu2O4", "space_group": "Pnma", "property": "magnetic ground state among collinear orders", "method": {"name": "r²SCAN", "program": "dft", "known_error": "On oxides and halides that come out as metals without a U in our tests, it told rightly whether a magnet has a net moment or is an antiferromagnet in 25 of 44, and gave moments to 32 of 38 that have no magnetic order. Its competing phases and elements may have used any of our builds. Put on one zero, their energies agreed within 0.13 meV per atom in nine of ten, but about one magnetic run in fifty ended in another state."}, "notes": ["The moments are spins alone, and a site's is that within a sphere whose radius is about 0.4 of its atom's shortest bond. That holds only a third to three quarters of a 4d or 5d ion's spin.", "A label such as Ru1 counts that element's sites, in the structure's order.", "Without a U, r²SCAN can turn an insulating oxide or halide with moments into a metal.", "r²SCAN can give a metal moments that are too large, or that the real one lacks, and can choose the wrong order."], "caution": "Some of these results are doubtful; see the notes after them.", "structure": {"cell": {"a": 9.257, "b": 2.752, "c": 11.114}, "sites": [["Li", "4c", 0.2508, 0.25, 0.1061], ["Ru", "4c", 0.0602, 0.25, 0.3812], ["Ru", "4c", 0.0836, 0.25, 0.8931], ["O", "4c", 0.0931, 0.25, 0.5633], ["O", "4c", 0.2913, 0.25, 0.8401], ["O", "4c", 0.3828, 0.25, 0.5296], ["O", "4c", 0.4736, 0.25, 0.277]], "relaxed_in": "r²SCAN", "starting_structure": "a calculated one from the Materials Project"}, "values": {"magnetic_order": "antiferromagnetic", "kind_of_order_is_decided_in_this_method": false, "net_moment_μB_per_formula_unit": 0.0, "site_moments_μB": {"Ru1": [0.43, -0.43], "Ru2": [0.24, -0.24], "O4": [0.06, -0.06]}, "list_of_orders": [{"order": "the ground state's order (spins opposed in none of the Ru1–Ru1 pairs at 2.75 Å, all of the Ru2–Ru2 pairs at 3.15 Å, all of the Ru1–Ru2 pairs at 3.57 Å, all at 3.60 Å and none of the Ru2–Ru2 pairs at 5.62 Å)", "energy_meV_per_magnetic_atom": -2.1}, {"order": "spins opposed in none of the Ru1–Ru1 pairs at 2.75 Å, none of the Ru2–Ru2 pairs at 3.15 Å, all of the Ru1–Ru2 pairs at 3.57 Å, all at 3.60 Å and none of the Ru2–Ru2 pairs at 5.62 Å", "energy_meV_per_magnetic_atom": 0}, {"order": "spins opposed in none of the Ru1–Ru1 pairs at 2.75 Å, half of the Ru2–Ru2 pairs at 3.15 Å, half of the Ru1–Ru2 pairs at 3.57 Å, all at 3.60 Å and half of the Ru2–Ru2 pairs at 5.62 Å", "energy_meV_per_magnetic_atom": 2.7}, {"order": "spins opposed in all of the Ru1–Ru1 pairs at 2.75 Å, half of the Ru2–Ru2 pairs at 3.15 Å, half of the Ru1–Ru2 pairs at 3.57 Å, half at 3.60 Å and all of the Ru2–Ru2 pairs at 5.62 Å (0.2 μB on Ru)", "energy_meV_per_magnetic_atom": 9.5}]}, "ground_state": {"method": "r²SCAN", "program": "dft", "energy_above_hull_meV_per_atom": 74}, "notes_on_the_results": {"notes": ["By their coarse meshes of k-points, the list's energies can be several meV off.", "Another structure of this formula, one built by analogy with a form of LiFe₂O₄, in space group P6_3mc, lies 46 meV per atom below the crystal.", "The magnetic order is undecided, since the lowest states are too close to rank with confidence. One of them has a net moment of 0.4 μB per formula unit, and the values are for another. Spins are parallel out to 2.75 Å, and opposed in all of the Ru2–Ru2 pairs at 3.15 Å and in all of the Ru1–Ru1 pairs at 3.18 Å. The spins form alternating (102) layers, 1.6 to 3.2 Å apart.", "This is the lowest state found from 52 collinear starts. The list's distances and energies, per Ru, are from rougher runs with fewer k-points, on the structure relaxed from parallel spins. With the two compared states relaxed and with the full k-points, this state lies 3.5 meV per Ru below the state that parallel spins led to. Some spins of a parallel start turned over by themselves, so there is no relaxed parallel state to compare with. The list leaves out further states, from +5.2 up.", "The ground state leaves out spin–orbit coupling, which is strong on Ru, and can change or remove the moments, and with them the order and any gap."]}}